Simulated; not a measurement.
{"film": "amorphous Ga–Zn oxide (Ga:Zn = 1:5)", "defect": "one added H", "method": "Plane-wave PAW DFT in VASP 6.6.1, with the potentials In_d, Ga_d_GW, Zn, O and H, at 450 eV, in a periodic amorphous cell of about 72 metal atoms, made self-consistent at the one k-point (¼, ¼, ¼). Each run begins with a rough one in PBEsol, which in a charged cell gives a BRMIX warning, as it starts from neutral atoms. Every run is a single point at a structure that r²SCAN relaxed in our DFT code, in a cell that a learned potential had quenched. A defect's structure is a minimum from a search about one site. It needn't be the lowest there, nor its charge the stable one. The cell has one defect for about 100 O, and a uniform background cancels any charge. Its O are matched to the perfect film's by the least movement, which also names any vacant site, and a distance from the defect is from the nearest of that site and its H. The O K edge is the absorption of X-rays by one O's 1s electron, in the dipole approximation, as the mean of three polarisations. The cell is made self-consistent, without spin, with a whole 1s electron or half of one taken from that O and from the cell, in the meta-GGA r²SCAN or LAK. With that density held, the empty levels are found at four special k-points. A line's energy is its level, plus the cost in total energy of the whole hole in the same functional, plus one constant for each method, which puts crystalline ZnO's highest peak at 537.6 eV, the median of seven published spectra, which span 1.1 eV. Lines are Gaussians, 1 eV wide at half height, and there are no vibrations or excitations of a second electron. Everything is for 528 to 548 eV. The edge is where the cross-section first reaches 0.25 Mb, the mean energy is weighted by it, and a peak is a maximum that stands out by 3% of the highest. An initial-state shift is the depth of r²SCAN's 1s level with no hole, less the mean in the perfect cell. For that, the levels of the half of the atoms that lie furthest from the defect are aligned with the perfect cell's. The O is the hydroxyl's, or at a vacancy the one within 4 Å whose level the vacancy changes most, up or down. It's compared with the O at the same site of the perfect film. A film's spectrum would be the mean over all its O. The initial-state shifts aren't corrected for the charged defect's periodic images or background. In, Ga and Zn count as bonded to O within 2.65, 2.35 and 2.5 Å, and to H within 2.45, 2.2 and 2.25, and H to O within 1.3.", "film's_making": "The film is modelled by 7 cubic, periodic and stoichiometric cells of 150 atoms, with no surface and no hydrogen of their own. A learned potential cooled each from a melt, at 30 K/ps from 1,900 to 700 K, at no pressure. Most compositions were cooled more slowly, but those like this one then tend to crystallise. 1 more of this film's cells was dropped for beginning to crystallise. r²SCAN relaxed the cells to zero pressure, though a cube keeps a shear stress of about 1 GPa, and aged them: it put a vacancy (neutral, and +2) or a proton at each O, or a hydride beside each metal atom, relaxed, undid that and relaxed again, and kept any form that was over 0.04 eV lower with no O–O or metal–metal bond. A wider search can still find lower ones. A sputtered or ALD film isn't made so, and its structure may differ.", "known_errors": "At three sites in r²SCAN with a whole hole, a 3×3×3 mesh in place of the four k-points changed the cross-section by 1% on average, and moved the edge and peaks by at most 0.1 eV, though a faint peak can come or go. No larger cell was tried, and no second code has repeated a spectrum.", "lab_check": "Six measured peaks of crystalline β-Ga₂O₃, In₂O₃ and Mg(OH)₂ were compared with our nearest ones. On the scale that we had fixed beforehand, from the highest peaks of ZnO and MgO, r²SCAN's with a whole hole were 1.0 eV off on average, or 30% of the peaks' spacing, which misses our bar of 15%. That matched different peaks of MgO, so after seeing the spectra we set the scale here on ZnO alone. On it the miss is 0.5 eV (15%) with a whole hole in either functional, which is no fresh test. Half a hole does as well on the oxides, but gives no separate first peak in the hydroxide. The heights weren't checked, and we found no measured spectrum of a film like these or of a defect.", "series": "O K edges: added H atoms in amorphous Ga–Zn oxide (Ga:Zn = 1:5)", "cell": {"name": "cell 7, site 147", "atoms_with_no_defect": "Ga12 Zn60 O78", "side_Å": 12.29, "film's_density_g/cm³": 5.27}, "charge": "+1", "hydrogen_is": "a hydroxyl", "atoms_within_4_Å_of_the_defect_or_described_below,_by_their_numbers_in_this_cell,_xyz_in_Å": "H 150: 0.00 0.00 0.00; O 102: 0.05 -0.98 0.12; O 73: -0.92 1.50 -0.50; Zn 35: -2.02 -1.13 0.63; Ga 4: 1.54 -1.46 1.25; Zn 17: 0.19 -1.80 -1.90; Ga 9: -1.65 0.64 -1.95; Zn 57: 0.49 2.75 -0.32; O 137: 2.16 1.95 0.25; O 148: -2.77 -0.54 -1.09; O 115: -0.39 -0.24 -3.01; Zn 61: -2.38 1.78 0.84; O 147: -2.35 0.21 2.02; O 85: 1.23 -0.79 2.91; O 77: 3.11 -1.03 0.38; Zn 68: -0.80 -0.09 3.33; O 131: 1.94 -2.56 -1.71; Ga 6: 3.23 -1.29 -1.43; O 126: -1.26 -3.01 -2.07; O 109: 0.09 1.62 3.58; O 149: 1.51 -3.24 1.70; O 133: 3.37 0.51 -2.07", "O": "atom 102", "is": "a hydroxyl's O", "neighbours_(and_how_many_O_each_metal_has)": "Ga at 1.93 Å (4 O), Zn at 2.13 Å (4 O), Zn at 2.19 Å (4 O); H at 0.993 Å", "from_the_defect_Å": 0.99, "in_the_perfect_film": "Ga at 1.82 Å (4 O), Zn at 1.94 Å (4 O), Zn at 1.96 Å (4 O)", "moved_from_there_Å": 0.28, "initial-state_shift_in_r²SCAN_eV": 1.54, "of_which_the_change_from_the_perfect_film_eV": 1.82, "absorption_in_the_perfect_film": {"cross-section_in_Mb_at_every_0.5_eV_from_528_eV": {"r²SCAN, whole hole": "0.00 0.00 0.00 0.00 0.00 0.01 0.03 0.08 0.20 0.40 0.61 0.79 0.88 0.88 0.82 0.81 0.92 1.04 1.03 0.94 0.87 0.76 0.66 0.58 0.47 0.40 0.37 0.39 0.39 0.40 0.41 0.39 0.36 0.34 0.33 0.35 0.38 0.36 0.33 0.32 0.31", "r²SCAN, half a hole": "0.00 0.00 0.00 0.00 0.01 0.02 0.05 0.12 0.23 0.37 0.53 0.66 0.77 0.79 0.74 0.76 0.90 1.14 1.25 1.23 1.15 1.02 0.93 0.77 0.64 0.55 0.54 0.53 0.52 0.53 0.52 0.48 0.43 0.39 0.40 0.44 0.43 0.40 0.39 0.36 0.33", "LAK, whole hole": "0.00 0.00 0.00 0.00 0.00 0.01 0.03 0.10 0.23 0.44 0.64 0.80 0.88 0.85 0.80 0.81 0.92 0.99 0.96 0.90 0.82 0.72 0.63 0.56 0.46 0.38 0.36 0.38 0.38 0.38 0.38 0.37 0.36 0.34 0.32 0.34 0.37 0.35 0.32 0.31 0.29"}, "peaks_in_eV_(and_Mb)": {"r²SCAN, whole hole": "534.2 (0.89), 536.7 (1.05), 542.9 (0.41), 546.0 (0.38)", "r²SCAN, half a hole": "534.3 (0.80), 537.1 (1.25), 545.7 (0.45)", "LAK, whole hole": "534.1 (0.88), 536.6 (0.99), 546.0 (0.37)"}, "edge_eV": {"r²SCAN, whole hole": 532.15, "r²SCAN, half a hole": 532.07, "LAK, whole hole": 532.05}, "mean_energy_eV": {"r²SCAN, whole hole": 538.56, "r²SCAN, half a hole": 538.92, "LAK, whole hole": 538.48}}, "absorption_with_the_defect": {"cross-section_in_Mb_at_every_0.5_eV_from_528_eV": {"r²SCAN, whole hole": "0.00 0.00 0.00 0.00 0.00 0.00 0.00 0.00 0.00 0.00 0.02 0.06 0.16 0.38 0.68 0.94 1.14 1.25 1.32 1.32 1.37 1.58 1.63 1.27 0.85 0.58 0.48 0.45 0.41 0.32 0.28 0.29 0.30 0.32 0.34 0.34 0.34 0.36 0.35 0.30 0.29", "r²SCAN, half a hole": "0.00 0.00 0.00 0.00 0.00 0.00 0.00 0.00 0.00 0.01 0.03 0.08 0.19 0.34 0.51 0.67 0.78 0.85 0.90 1.01 1.24 1.50 1.58 1.64 1.62 1.31 1.03 0.85 0.64 0.50 0.44 0.42 0.42 0.43 0.43 0.43 0.45 0.45 0.39 0.35 0.37", "LAK, whole hole": "0.00 0.00 0.00 0.00 0.00 0.00 0.00 0.00 0.00 0.00 0.02 0.06 0.16 0.38 0.68 0.94 1.16 1.27 1.32 1.33 1.33 1.47 1.52 1.21 0.83 0.59 0.49 0.47 0.42 0.33 0.28 0.28 0.29 0.30 0.33 0.34 0.34 0.35 0.35 0.30 0.28"}, "peaks_in_eV_(and_Mb)": {"r²SCAN, whole hole": "538.8 (1.66), 546.7 (0.36)", "r²SCAN, half a hole": "539.7 (1.66)", "LAK, whole hole": "538.8 (1.54), 546.7 (0.35)"}, "edge_eV": {"r²SCAN, whole hole": 534.23, "r²SCAN, half a hole": 534.23, "LAK, whole hole": 534.24}, "mean_energy_eV": {"r²SCAN, whole hole": 539.32, "r²SCAN, half a hole": 540.05, "LAK, whole hole": 539.31}}, "change_from_the_perfect_film_eV": {"edge": {"r²SCAN, whole hole": 2.08, "r²SCAN, half a hole": 2.16, "LAK, whole hole": 2.19}, "mean energy": {"r²SCAN, whole hole": 0.76, "r²SCAN, half a hole": 1.13, "LAK, whole hole": 0.83}}, "run_times": ["r²SCAN ground state, with core levels and field gradients, in VASP, 2 runs (150 to 151 atoms): 323 to 501 s each on 16 vCPUs (AMD EPYC, Intel Xeon).", "r²SCAN single point with a core hole, and its absorption at that density, in VASP, 2 runs (150 to 151 atoms): 1,103 to 1,493 s each on 16 vCPUs (AMD EPYC).", "r²SCAN single point with half a core hole, and its absorption at that density, in VASP, 2 runs (150 to 151 atoms): 1,301 to 1,580 s each on 16 vCPUs (AMD EPYC, Intel Xeon).", "LAK single point with a core hole, and its absorption at that density, in VASP, 2 runs (150 to 151 atoms): 990 to 1,514 s each on 16 vCPUs (AMD EPYC, Intel Xeon).", "LAK ground state, with core levels and field gradients, in VASP, 2 runs (150 to 151 atoms): 633 to 666 s each on 16 vCPUs (AMD EPYC)."]}